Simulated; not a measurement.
{"formula": "Ru2Ge3", "space_group": "P-4c2", "property": "the gap in a hybrid whose exact exchange follows the crystal's screening at every distance", "method": {"name": "a range-separated dielectric-dependent hybrid, starting from the crystal as relaxed in r²SCAN", "program": "dft", "run_in": "DD-RSH-CAM with spin–orbit coupling", "in_general": "DD-RSH-CAM (Chen et al., 2018, Phys. Rev. Materials 2, 073803) has full exact exchange at short range, and at long range a share 1/ε∞, by r²SCAN. Elements beyond Ni bring spin–orbit coupling, except beside some lanthanides. Zero-point motion is omitted. On 37 semiconductors without O or Cu, at measured cells, its mean error was 0.16 eV, and plain HSE06's 0.22. Many oxides' gaps are 0.5 to 1 eV too wide. The DFT code gives the permittivity, the screening and the levels. Our own scripts fit the range, and find the band edges, taking levels between the k-mesh's points from a like hybrid of shorter range.", "caveats": ["Where a band edge is made of d levels whose shell isn't full, DD-RSH-CAM's gap can be far too wide: by 1 to 3 eV in the monoxides from MnO to NiO (Liu et al., 2020, J. Phys.: Condens. Matter 32, 015502). In our tests it is 0.7 eV too wide in TiO₂, whose shell is empty, and in LiCoO₂, whose cobalt has no moment, it is 6.5 eV where HSE06 gives 4.2."]}, "notes": ["The DFT code calculated the crystal as relaxed in r²SCAN, with no atom moved, and made its orbitals self-consistent in the dielectric-dependent hybrid DD-RSH-CAM. Here its share of exact exchange falls from 100% at short range to 4.3% at long range, and the rest is PBE's. The share is half way down when two electrons are 0.33 Å apart.", "Where a band edge is made of d levels whose shell isn't full, DD-RSH-CAM's gap can be far too wide: by 1 to 3 eV in the monoxides from MnO to NiO (Liu et al., 2020, J. Phys.: Condens. Matter 32, 015502). In our tests it is 0.7 eV too wide in TiO₂, whose shell is empty, and in LiCoO₂, whose cobalt has no moment, it is 6.5 eV where HSE06 gives 4.2."], "structure": {"cell": {"a": 5.736, "c": 9.278}, "sites": [["Ru", "2a", 0, 0, 0.25], ["Ru", "2d", 0.5, 0.5, 0], ["Ru", "4i", 0, 0.5, 0.1233], ["Ge", "4e", 0.3265, 0.3265, 0.25], ["Ge", "8j", 0.1517, 0.2823, 0.9143]], "relaxed_in": "r²SCAN", "starting_structure": "a calculated one from the Materials Project"}, "values": {"band_gap_by_DD-RSH-CAM_in_eV": 0.54, "excess_of_the_least_direct_gap_over_the_band_gap_by_DD-RSH-CAM_in_eV": 0, "electronic_permittivity_by_r²SCAN": 23.1, "inverse_range_of_the_screening_in_Å⁻¹": 1.44}, "notes_on_the_results": {"notes": ["The share at long range is the inverse of the electronic permittivity, which by perturbation theory in r²SCAN is 23.1, the mean of the principal values 22.2, 22.2 and 24.8.", "The inverse range, μ = 1.44 Å⁻¹, is fitted to the screening, as calculated at 1278 wavevectors in the random-phase approximation on r²SCAN's bands.", "Band gap in DD-RSH-CAM, with spin–orbit coupling: 0.54 eV, direct, at Γ. Without the coupling the band gap is the same. The change that the coupling makes was found on a coarser k-mesh."]}, "run_times": {"this_calculation": ["r²SCAN DFPT permittivity and Born charges with their ground state (20 atoms, 128 k-points, further k-points of its own for the field's response): 6.4 min on 16 vCPUs (Intel Xeon).", "RPA@r²SCAN dielectric matrix at one q-point with its ground state (20 atoms, 2 k-points, 1,273 empty bands, 150 eV screening cutoff): 93 s on 16 vCPUs (Intel Xeon).", "DD-RSH-CAM single point, 2 runs (20 atoms): 1.7 min (18 k-points) and 7.3 min (75 k-points) on 16 vCPUs (Intel Xeon).", "DD-RSH-CAM's screened stand-in single point with band energies, 2 runs (20 atoms, bands at 4 k-points): 2.5 min (18 k-points) and 12 min (75 k-points) on 16 vCPUs (Intel Xeon).", "r²SCAN+SOC single point with band energies (20 atoms, 36 k-points, with a search for the band edges over many further k-points): 30 s on 16 vCPUs (Intel Xeon).", "DD-RSH-CAM+SOC single point (20 atoms, 18 k-points): 3.8 min on 32 vCPUs (AMD EPYC).", "DD-RSH-CAM's screened stand-in+SOC single point with band energies (20 atoms, 18 k-points, bands at 1 k-point): 7.7 min on 16 vCPUs (Intel Xeon).", "Together these used 13 vCPU-hours."]}}